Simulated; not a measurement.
{"formula": "Ag2InAlO4", "space_group": "P-3m1", "property": "Seebeck coefficient against doping and temperature", "of": {"carriers": "holes"}, "method": {"name": "Boltzmann equation at a constant relaxation time, on r²SCAN's bands with spin–orbit coupling", "program": "The DFT code and BoltzTraP2 26.3.1", "known_error": "In our only tests with gaps over 1 eV in r²SCAN, on three oxides and TiCoSb, whose gaps reach 2.2 eV, it fell short of all 14 measured coefficients, typically by a third. Our checks add no k-points between the lines that a note describes, so a value can occasionally be off by several times what they show, above all where many bands cross near an edge, as in a supercell."}, "notes": ["Each mass is that of one parabolic band with as many holes and the same conductivity or Seebeck coefficient. Those are of the holes alone, and count the undoped crystal's own among them.", "The values without an axis are for grains of all orientations side by side.", "While one sign of carrier conducts, the coefficient depends on how the relaxation time changes with energy, and not on its length. The second set of values has scattering in proportion to the density of states, which in doped crystals missed measurements by more, nearly always falling short, and sometimes had the wrong sign.", "Doping only moves the Fermi level in the static crystal's bands, which is crude at 10²¹ per cm³. Phonon drag and polarons are left out, and whether the crystal can be so doped or so heated isn't calculated.", "The remaining notes are on the crystal's structure and ground state.", "r²SCAN puts Cu's and Ag's filled d levels too high, so such a compound's gap is typically 0.8 to 1.5 eV too narrow, and can close."], "caution": "Some of these results are doubtful; see the notes after them.", "values": {"net_doping_per_cm3": [1e+18, 1e+19, 1e+20, 1e+21], "seebeck_coefficient_microvolt_per_K": {"300 K": [782, 584, 385, 187], "600 K": [832, 633, 435, 235], "900 K": [584, 656, 461, 261]}, "seebeck_coefficient_with_scattering_by_density_of_states_microvolt_per_K": {"300 K": [807, 608, 411, 219], "600 K": [851, 660, 462, 261], "900 K": [-567, 544, 486, 286]}, "seebeck_coefficient_by_axis_microvolt_per_K": {"a": {"300 K": [782, 584, 385, 187], "600 K": [831, 632, 434, 234], "900 K": [659, 657, 461, 261]}, "c": {"300 K": [781, 583, 384, 188], "600 K": [836, 638, 440, 241], "900 K": [309, 652, 462, 262]}}, "conductivity_over_relaxation_time_1e18_per_ohm_m_s": {"300 K": [0.014, 0.14, 1.4, 14], "600 K": [0.014, 0.14, 1.4, 14], "900 K": [0.018, 0.14, 1.4, 14]}, "conductivity_over_relaxation_time_by_axis_1e18_per_ohm_m_s": {"a": {"300 K": [0.018, 0.18, 1.8, 17], "600 K": [0.017, 0.17, 1.7, 17], "900 K": [0.021, 0.18, 1.8, 18]}, "c": {"300 K": [0.007, 0.07, 0.69, 6.7], "600 K": [0.007, 0.07, 0.7, 7.0], "900 K": [0.011, 0.072, 0.72, 7.2]}}, "undoped_seebeck_coefficient_microvolt_per_K": {"600 K": -563, "900 K": -350}, "undoped_seebeck_coefficient_with_scattering_by_density_of_states_microvolt_per_K": {"600 K": -898, "900 K": -588}, "undoped_seebeck_coefficient_by_axis_microvolt_per_K": {"a": {"600 K": -420, "900 K": -248}, "c": {"600 K": -786, "900 K": -512}}, "undoped_conductivity_over_relaxation_time_1e18_per_ohm_m_s": {"600 K": 0.00027, "900 K": 0.017}, "undoped_conductivity_over_relaxation_time_by_axis_1e18_per_ohm_m_s": {"a": {"600 K": 0.00025, "900 K": 0.016}, "c": {"600 K": 0.00032, "900 K": 0.019}}, "undoped_carriers_of_each_sign_per_cm3": {"600 K": 3400000000000000.0, "900 K": 2.2e+17}, "fermi_level_below_the_valence_band_top_eV": {"300 K": [-0.18, -0.12, -0.06, 0.01], "600 K": [-0.4, -0.28, -0.16, -0.03], "900 K": [-0.62, -0.45, -0.27, -0.08]}, "conductivity_mass_in_electron_masses": {"300 K": [2.0, 2.0, 2.0, 2.0], "600 K": [2.0, 2.0, 2.0, 2.0], "900 K": [2.0, 2.0, 2.0, 2.0]}, "seebeck_mass_in_electron_masses": {"300 K": [9.3, 9.3, 9.3, 8.6], "600 K": [6.9, 6.9, 6.8, 6.5], "900 K": [5.6, 5.6, 5.6, 5.3]}, "highest_power_factor_over_relaxation_time_1e10_W_per_m_K2_s": {"300 K": 48, "600 K": 77, "900 K": 97}, "doping_at_that_power_factor_per_cm3": {"300 K": 1e+21, "600 K": 1e+21, "900 K": 1e+21}, "seebeck_coefficient_at_that_power_factor_microvolt_per_K": {"300 K": 187, "600 K": 235, "900 K": 261}, "gap_of_these_bands_eV": 1.14}, "structure": {"cell": {"a": 3.071, "c": 12.557}, "sites": [["Ag", "2d", "1/3", "2/3", 0.2604], ["In", "1a", 0, 0, 0], ["Al", "1b", 0, 0, 0.5], ["O", "2d", "1/3", "2/3", 0.094], ["O", "2d", "1/3", "2/3", 0.4279]], "relaxed_in": "r²SCAN", "starting_structure": "a calculated one from the Open Quantum Materials Database"}, "ground_state": {"method": "r²SCAN", "program": "dft", "energy_above_hull_meV_per_atom": 96, "magnetic_order": "none"}, "notes_on_the_results": {"notes": ["The undoped crystal's own electrons and holes change the coefficient by 10 μV/K or more up to 10¹⁸ per cm³ at 900 K, and the second set's often at heavier doping and lower temperature too. Those values hang on the gap, and on giving electrons and holes the same relaxation time. r²SCAN usually makes a gap too narrow. HSE06 gives these bands a gap of 2.03 eV.", "The bands have a gap of 1.14 eV, against a gap of 1.15 eV without spin–orbit coupling.", "The sums count the calculated bands' states within 1.2 eV of the band edges, with BoltzTraP2's limit on the Fermi function's argument (fd._FD_XMAX) set to 60. For the second set, our script finds the mean squared velocity at each energy in bins of 0.005 meV, on up to eight randomly shifted k-meshes.", "BoltzTraP2 interpolated the bands from 648 k-points that symmetry leaves distinct, and misses further points near the edges by about 1 meV. The crystal's lattice planes lie up to 12.6 Å apart, so each k-point near a band edge was put on a line of 12 across the zone, at right angles to those planes. As a check, the sums were repeated with lines of half as many, and with a Fourier series that is smoother from one line to the next, each time with other random shifts. That changes the given tables of Seebeck coefficients and conductivities by 4% or less, with a coefficient's size taken as at least 86 μV/K and at most 500.", "The undoped values hang on the gap, and the coefficient above all on the assumption that electrons and holes have the same relaxation time. At 600 K they hold only for a perfect crystal, since a real one's defects can outnumber so few carriers. At 300 K so few carriers cross the gap that they aren't given.", "The highest power factor is sought among the dopings of 10¹⁷ to 10²¹ per cm³ that give the coefficient the carriers' own sign, and leave the Fermi level within 0.5 eV of the gap. At 300, 600 and 900 K it is still rising at one of those limits."]}, "run_times": {"this_property": ["r²SCAN+SOC single point with band energies, 3 runs (8 atoms, 144 k-points): from 6 s (bands at 50 k-points) to 11 s (bands at 170 k-points) on 16 vCPUs (AMD EPYC), summing to 27 s.", "r²SCAN+SOC single point with band energies, 2 runs (8 atoms, 144 k-points): 98 s (bands at 169 k-points) and 1.7 min (bands at 170 k-points) on 4 vCPUs (Intel Xeon).", "BoltzTraP2, band interpolation and Boltzmann transport, 3 runs (8 atoms, 4 bands): from 13 s to 16 s (both of those: 648 irreducible k-points) on 4 vCPUs (AMD EPYC), summing to 43 s.", "Together these used 23 vCPU-minutes."]}}